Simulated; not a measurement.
{"formula": "Sc5HfAl6", "space_group": "Immm", "property": "relaxed structure and formation energy", "method": {"name": "r²SCAN", "program": "dft", "known_error": "On alloys and other crystals with few anions or none in our tests, it missed measured formation enthalpies by 0.05 eV per atom and volumes by 1.5% on average. Its competing phases and elements may have used any of our builds. Put on one zero, their energies agreed within 0.13 meV per atom in nine of ten, but about one magnetic run in fifty ended in another state."}, "notes": ["A learned potential took the relaxation's first steps, and DFT finished it. No distortion of lower symmetry was looked for, except any that an order of spins or orbitals brings, so the crystal may be unstable against one.", "The values with spin–orbit coupling rest on a further run, with no atom moved. All the others leave it out.", "The hull is built from a list of measured and predicted phases of these elements, in the same method. Most of those were relaxed by a learned potential and then loosely by DFT, which in a few left the potential's cell as it was.", "In our tests the cohesive energies of 22 transition metals missed by 0.4 eV per atom on average, and a compound carries its elements' errors in proportion.", "The states at the Fermi level are averaged over about 0.1 eV.", "A label such as Sc1 counts that element's sites, in the structure's order.", "The formation energy is relative to hcp Sc (ferromagnetic in r²SCAN, unlike the real metal; the moments lower that metal by about 40 meV per Sc atom), hcp Hf and fcc Al.", "Our list of phases has no other structure of this formula, so none was compared."], "values": {"formation_energy_eV_per_atom": -0.431, "energy_above_hull_meV_per_atom": 47, "cohesive_energy_eV_per_atom": 4.44, "band_gap_eV": 0.0, "states_at_fermi_level_per_eV_per_atom": 0.45, "unenhanced_sommerfeld_coefficient_mJ_per_K2_per_mol_of_atoms": 1.05, "density_g_per_cm3": 4.12, "volume_Å3_per_atom": 18.98, "magnetic_order": "none", "formation_energy_with_spin_orbit_eV_per_atom": -0.431, "band_gap_with_spin_orbit_eV": 0.0, "states_at_fermi_level_with_spin_orbit_per_eV_per_atom": 0.45, "dimensions_of_bonding": 3, "is_polar": false, "nearest_neighbours_Å": {"Sc–Al": 2.89, "Hf–Al": 2.91}, "neighbours": {"Sc1": "8 Al (4 at 2.90 and 4 at 2.91 Å), 2 Hf at 3.37 Å and 4 Sc at 3.37 Å", "Sc2": "8 Al (2 at 2.89, 4 at 2.92 and 2 at 2.94 Å), 2 Hf at 3.33 Å and 4 Sc (2 at 3.36 and 2 at 3.37 Å)", "Sc3": "8 Al (2 at 2.90, 4 at 2.91 and 2 at 2.93 Å) and 6 Sc (2 at 3.36 and 4 at 3.37 Å)", "Hf": "8 Al at 2.91 Å and 6 Sc (4 at 3.33 and 2 at 3.37 Å)", "Al1": "6 Sc (2 at 2.89, 2 at 2.91 and 2 at 2.93 Å) and 2 Hf at 2.91 Å", "Al2": "7 Sc at 2.90 to 2.94 Å and 1 Hf at 2.91 Å"}, "shortest_distances_of_other_pairs_Å": {"Al–Al": 3.35}, "lowest_mixture_of_other_formulas": [{"formula": "ScAl", "space_group": "Pbam", "share_of_atoms": 0.833, "formation_energy_eV_per_atom": -0.479, "structure_is_from": "OQMD"}, {"formula": "Hf6Al7", "space_group": "R-3m", "share_of_atoms": 0.108, "formation_energy_eV_per_atom": -0.489, "structure_is_from": "Alexandria"}, {"formula": "Hf4Al3", "space_group": "P6/mmm", "share_of_atoms": 0.058, "formation_energy_eV_per_atom": -0.446, "structure_is_from": "the Materials Project"}], "energy_above_that_mixture_meV_per_atom": 47}, "structure": {"cell": {"a": 4.75, "b": 6.742, "c": 14.228}, "sites": [["Sc", "2a", 0, 0, 0], ["Sc", "4i", 0, 0, 0.3355], ["Sc", "4j", 0.5, 0, 0.1683], ["Hf", "2d", 0.5, 0, 0.5], ["Al", "4h", 0, 0.2502, 0.5], ["Al", "8l", 0, 0.249, 0.1662]], "relaxed_in": "r²SCAN", "before_relaxation": {"source": "a calculated one from the Alexandria database", "space_group": "Immm", "cell": {"a": 4.777, "b": 6.717, "c": 14.295}, "sites": [["Sc", "2a", 0, 0, 0], ["Sc", "4i", 0, 0, 0.3356], ["Sc", "4j", 0.5, 0, 0.1684], ["Hf", "2d", 0.5, 0, 0.5], ["Al", "4h", 0, 0.2513, 0.5], ["Al", "8l", 0, 0.2487, 0.1665]]}}, "notes_on_the_results": {"notes": ["No lower state came from starting with parallel spins."]}, "run_times": {"relaxation_and_ground_state": ["The learned potential PET-MAD, first guess at the structure, which DFT may not use (12 atoms): 13 s on 4 vCPUs (AMD EPYC).", "r²SCAN single point, 4 runs (12 atoms): from 8 s (144 k-points, light settings) to 20 s (48 k-points, spin-polarised) on 4 vCPUs (AMD EPYC), summing to 58 s.", "r²SCAN single point (12 atoms, 432 k-points): 8 s on 16 vCPUs (AMD EPYC).", "r²SCAN relaxation (12 atoms, 200 k-points, 5 steps): 11 s on 16 vCPUs (AMD EPYC).", "r²SCAN single point with band energies (12 atoms, 192 k-points, bands at 175 k-points): 9 s on 16 vCPUs (AMD EPYC).", "r²SCAN single point with density of states (12 atoms, 72 k-points, 576-point k-mesh for the density of states): 7 s on 16 vCPUs (AMD EPYC).", "r²SCAN+SOC single point with density of states (12 atoms, 72 k-points, 576-point k-mesh for the density of states): 21 s on 16 vCPUs (AMD EPYC).", "Together these used 20 vCPU-minutes."]}}